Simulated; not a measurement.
{"formula": "BiO(NO3)", "space_group": "Pcca", "property": "point defect", "of": {"defect": "interstitial O"}, "method": {"name": "r²SCAN+rVV10 supercell at one k-point, searched from several starting structures in PBEsol, corrected for its size, and set against HSE06's band edges", "program": "VASP 6.6.1, with our DFT code for the band edges and the permittivity, and pydefect 0.10.1 for the correction"}, "notes": ["Charges from +2 to −2 were calculated, in a supercell of 96 atoms whose images lie 11.3 Å apart. There, at one mean-value k-point, away from Γ, VASP relaxed 16 defect structures with PBEsol, and then, with r²SCAN+rVV10, the best at each charge that the defect held. A relaxation stops, often at its first step in the second functional, once it is predicted to gain under 4 meV more in the first or 8 meV in the second, and that gain is counted. One that runs out of steps may have up to 50 meV left. The size correction (after Kumagai and Oba) uses a static permittivity of 11 to 44 by axis.", "Only its likeliest places were calculated, so a lower one may have been missed. Only the nearest neighbours are listed, so longer bonds may be left out.", "The remaining notes are on the crystal's structure and ground state.", "Without spin–orbit coupling, a wide gap in r²SCAN+rVV10 of an oxide of Bi is typically within about 10% of the measured edge of absorption.", "With spin–orbit coupling a gap in r²SCAN+rVV10 is usually too narrow, so it needn't be nearer the real one than the gap without."], "caution": "Some of these results are doubtful; see the notes after them.", "structure": {"cell": {"a": 5.63, "b": 9.223, "c": 5.646}, "sites": [["Bi", "4c", 0, 0.1321, 0.25], ["N", "4c", 0, 0.6366, 0.25], ["O", "4c", 0, 0.5067, 0.25], ["O", "4d", 0.25, 0, 0.0141], ["O", "8f", 0.1351, 0.2896, 0.8878]], "relaxed_in": "r²SCAN+rVV10", "starting_structure": "a guess, made by putting other elements into another crystal's structure, and relaxing or resizing it with learned potentials"}, "values": {"stable_charges": null, "transition_levels": null, "formation_energy_with_fermi_level_at_valence_band_top_eV": null, "formation_energy_with_fermi_level_in_mid_gap_eV": null}, "ground_state": {"method": "r²SCAN+rVV10", "program": "our DFT code", "energy_above_hull_meV_per_atom": 0, "magnetic_order": "none"}, "notes_on_the_results": {"notes": ["The band edges are HSE06's, by our DFT code, 4.1 eV apart. Aligned by the mean electrostatic potential, HSE06's valence-band top lies 0.66 eV below r²SCAN+rVV10's, and its conduction-band bottom 0.40 eV above r²SCAN+rVV10's, whose gap is 3.03 eV with the supercell's settings. These values leave out spin–orbit coupling, which narrows the ground state's gap by 0.60 eV. Unless it is said below, a deep level stays put while those edges move, so its depth changes by that edge's shift.", "The defect's levels aren't settled, since at a charge of +1 and −1 a run didn't finish or didn't settle.", "The study goes on without counting those runs of the defect, so none of the numbers below is settled. That leaves no calculated state at a charge of +1, though one there may be stable. It may lie far lower, so any formation energy below may be far too high, and any charge beyond those that were calculated is a guess. As the Fermi level rises through the gap, the defect's charge goes from +2 to 0, then −2. (+2/0) isn't settled: at a charge of +1, a state that holds its electron may be missing. Whatever that state's energy, the charges +2 and 0 cross 0.58 eV above the valence-band top and 3.52 eV below the conduction-band bottom. The charge of 0 may not be stable at all, since the state at a charge of +1 may lie lower. (0/−2) lies 1.98 eV above the valence-band top and 2.12 eV below the conduction-band bottom. It takes more than one electron at once (negative U), and there the charge −1 lies 0.42 eV higher with its hole self-trapped (and its self-interaction taken out).", "At a charge of −2, it has 1 N at 1.27 Å, and one O atom has moved 1.1 Å away from it. At a charge of 0, it has 1 O at 1.41 Å, and one O atom has moved 1.0 Å away from it. At a charge of +2, it has 2 O at 1.41 Å.", "Formation energy, not settled: 1.55 eV with the Fermi level in mid-gap (0.54 eV at the valence-band top and −2.54 eV at the conduction-band bottom), with a chemical potential, counted from the element at 0 K, of −0.16 eV for O, in equilibrium with N₂ gas at 1000 K and 1 bar and solid Bi₅O₇(NO₃) from the Materials Project. By these energies the crystal can't form from N₂ and O₂ at 1000 K and 1 bar (−1.03 eV for N and −1.10 eV for O), so the growth that needs the least of those gases is taken, whether or not it is the best. Where the energy is below zero, the defect would form until it had moved the Fermi level.", "At a charge of −1 the defect can capture an electron from the conduction-band bottom, which frees 2.54 eV. Its luminescence isn't settled, since its levels aren't, so these numbers are only for information. The atoms then move, by 7.2 amu^½ Å in mass-weighted distance, and give 1.48 eV to phonons, so the emission peaks at 1.06 eV. Of that relaxation, 0.33 eV is the correction for the cell's size, mostly for the ions' polarisation beyond it. The motion and its forces are only those within the cell. By the forces that set off that motion, the phonons' mean energy is 82 meV, and so the Huang–Rhys factor is 18. That makes the band 0.82 eV wide at half its height in the cold, and 0.86 eV at 300 K. The two states' parabolas cross 0.19 eV up, which is the classical barrier to capture without light. Any error in HSE06's gap passes into these energies. This capture is at the level (−1/−2), 1.55 eV above the valence-band top and 2.54 eV below the conduction-band bottom. That isn't among the levels above, since the state at a charge of −1 misses being stable by 0.42 eV where it comes nearest. In that state the hole traps itself. It is shared by two O, which close from 2.19 to 2.05 Å and hold 48% and 39% of its orbital.", "At a charge of +1 and −1 at least one starting structure didn't settle, or rearranged the whole cell, and is left out.", "These further numbers aren't settled. With a calculated band mass of 1.9 free-electron masses, a hydrogen-like model would bind the electron at a charge of +1 by roughly 0.15 eV."], "on_the_method": {"known_error": "This sort of defect wasn't checked systematically, but donors' levels deeper than 0.1 eV were 0.4 eV from measured ones on average, and anion vacancies' 0.6 eV; formation energies were 0.5 eV off for Schottky and Frenkel pairs, nearly all in halides, and a like calculation of neutral oxygen vacancies was 0.8 eV off."}}, "run_times": {"this_property": ["Our DFT code, r²SCAN single point (24 atoms, 36 k-points): 14 s on 4 vCPUs (AMD EPYC).", "Our DFT code, r²SCAN single point (24 atoms, 150 k-points): 9 s on 16 vCPUs (AMD EPYC).", "Our DFT code, r²SCAN single point with band energies, 3 runs (24 atoms, 36 k-points): from 8 s (bands at 50 k-points) to 10 s (bands at 44 k-points) on 16 vCPUs (AMD EPYC), summing to 28 s.", "Our DFT code, HSE06 single point with band energies, 2 runs (24 atoms, 18 k-points): 50 s (bands at 1 k-point) and 61 s (bands at 3 k-points) on 16 vCPUs (Intel Xeon).", "Our DFT code, r²SCAN single point with band energies (24 atoms, 64 k-points, bands at 4 k-points): 25 s on 4 vCPUs (Intel Xeon).", "Our DFT code, r²SCAN DFPT Γ-point phonons, permittivity and Born charges with their ground state (24 atoms, 36 k-points, further k-points of its own for the field's response): 1.8 min on 16 vCPUs (Intel Xeon).", "Our DFT code, r²SCAN DFPT Γ-point phonons with their ground state (24 atoms, 120 k-points): 2.4 min on 16 vCPUs (Intel Xeon).", "pydefect, finite-size charge corrections, 23 runs: 2 to 8 s each on 4 vCPUs, summing to 80 s.", "Its runs, timed or not, include those on the perfect crystal, and any on an element, but not those behind its hull of competing phases."]}}